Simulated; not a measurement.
{"formula": "Rb2PuSi3O9", "space_group": "P6_3/m", "property": "relaxed structure and formation energy", "method": {"name": "r²SCAN+U (U = 1 eV on Pu)", "program": "dft", "known_error": "On 18 oxides and halides of Np and Pu in our tests, each left out of the fit of its elements' energies, it missed measured formation enthalpies by 0.04 eV per atom on average, but, partly against estimated enthalpies, it put some halides 0.05 to 0.27 too low."}, "notes": ["A learned potential took the relaxation's first steps, and DFT finished it. No distortion of lower symmetry was looked for, except any that an order of spins or orbitals brings, so the crystal may be unstable against one.", "The values with spin–orbit coupling rest on a further run, with no atom moved and the spins started along c. All the others leave it out.", "The hull is built from a list of measured and predicted phases of these elements, in the same method. Most of those were relaxed by a learned potential and then loosely by DFT, which in a few left the potential's cell as it was.", "The energies of the metals with a U, and of O₂, F₂ and Cl₂, each have a shift that is fitted to measured formation enthalpies.", "The density takes Pu's mass number as 244.", "A label such as O1 counts that element's sites, in the structure's order.", "The formation energy is relative to bcc Rb, Pu's fitted energy, diamond Si and O₂'s fitted energy.", "Our list of phases has no other structure of this formula, so none was compared.", "The moments on plutonium are the spins alone, without the orbital moment, which opposes the spin and is usually as large or larger. The real moments on plutonium, and their order, may be quite different, or they may vanish.", "Plutonium has no stable isotope, so this crystal is radioactive.", "The formation energy isn't corrected for spin–orbit coupling.", "In our tests on NpO₂ and PuO₂, the gap in r²SCAN+U was 0.9 to 1.4 eV too narrow (against the measured gaps in McCleskey et al., J. Appl. Phys. 113, 013515, 2013).", "r²SCAN+U can choose the wrong magnetic order, or give one to a crystal that really has none."], "caution": "Some of these results are doubtful; see the notes after them.", "structure": {"cell": {"a": 7.179, "c": 10.64}, "sites": [["Rb", "4f", "1/3", "2/3", 0.0578], ["Pu", "2b", 0, 0, 0], ["Si", "6h", 0.3944, 0.1327, 0.25], ["O", "6h", 0.4919, 0.3949, 0.25], ["O", "12i", 0.0287, 0.7626, 0.6219]], "relaxed_in": "r²SCAN+U (U = 1 eV on Pu)", "before_relaxation": {"source": "a guess, made by putting other elements into another crystal's structure, and relaxing or resizing it with learned potentials", "space_group": "P6_3/m", "cell": {"a": 7.262, "c": 10.58}, "sites": [["Rb", "4f", "1/3", "2/3", 0.0596], ["Pu", "2b", 0, 0, 0], ["Si", "6h", 0.3956, 0.136, 0.25], ["O", "6h", 0.4959, 0.3962, 0.25], ["O", "12i", 0.035, 0.7669, 0.621]]}}, "values": {"formation_energy_eV_per_atom": -3.068, "energy_above_hull_meV_per_atom": 0, "band_gap_eV": 2.11, "gap_is_direct": true, "least_direct_gap_eV": 2.11, "density_g_per_cm3": 4.5, "volume_Å3_per_atom": 15.83, "magnetic_order": "ferromagnetic", "kind_of_order_is_decided_in_this_method": false, "net_moment_μB_per_formula_unit": 4.0, "band_gap_with_spin_orbit_eV": 2.2, "dimensions_of_bonding": 3, "is_polar": false, "nearest_neighbours_Å": {"Si–O": 1.6, "Pu–O": 2.23, "Rb–O": 2.95}, "neighbours": {"Rb": "9 O (3 at 2.95, 3 at 3.23 and 3 at 3.39 Å) [3 more O at 3.61 Å]", "Pu": "6 O at 2.23 Å [PuO₆ octahedron]", "Si": "4 O (2 at 1.60, 1 at 1.65 and 1 at 1.66 Å) [SiO₄ tetrahedron, angles 106 to 116°]", "O1": "2 Si at 1.65 and 1.66 Å (134° apart) and 2 Rb at 3.39 Å", "O2": "1 Si at 1.60 Å, 1 Pu at 2.23 Å and 2 Rb at 2.95 and 3.23 Å"}, "shortest_distances_of_other_pairs_Å": {"Si–Si": 3.04, "Pu–Si": 3.65, "Rb–Si": 3.72}, "lowest_mixture_of_other_formulas": [{"formula": "Rb2Si4O9", "space_group": "P-1", "share_of_atoms": 0.5, "formation_energy_eV_per_atom": -2.947, "structure_is_by_analogy": true}, {"formula": "Rb2Si2O5", "space_group": "P2_1/c", "share_of_atoms": 0.3, "formation_energy_eV_per_atom": -2.811, "structure_is_by_analogy": true}, {"formula": "PuO2", "space_group": "Fm-3m", "share_of_atoms": 0.2, "formation_energy_eV_per_atom": -3.613, "structure_is_from": "the Materials Project"}], "energy_above_that_mixture_meV_per_atom": -28}, "notes_on_the_results": {"notes": ["Another state ties with parallel spins, which are shown by convention.", "The lowest orders that were compared lie within 1 meV per magnetic atom of each other, so in this method the crystal would order only below about 10 K, if at all, unless other pairs of spins couple more strongly.", "Through its 6 O, Pu shares corners with 6 Si. Through its 4 O, Si shares corners with 2 Pu and 2 Si (Si–O–Si 134°). That count leaves out Rb.", "The relaxed crystal is itself among the listed phases, one built by analogy with a form of Rb₂ThSi₃O₉.", "The magnetic order is undecided, since the lowest states are too close to rank with confidence.", "The gap depends on the order: in r²SCAN+U and on the same k-points, another state, with opposed spins and no net moment, has a gap that is 0.19 eV wider.", "Occupations of the f shells' natural orbitals, out of 1 for each spin, with U = 1 eV on Pu: Pu, majority 0.99 × 4, 0.15 × 2, 0.06 and minority 0.11 × 2, 0.08, 0.04 × 3, 0.00. These 5f orbitals are found without spin–orbit coupling, which would mix them, so the real states are combinations of them.", "The electrons with a U may settle in several states, and this is the lowest that a search found in this cell.", "The band gap is direct, at M. Both edges of the gap belong to the majority spin. The conduction bands are as low at Γ, to within 0.01 eV."]}, "run_times": {"relaxation_and_ground_state": ["The learned potential PET-OMat, first guess at the structure, which DFT may not use (30 atoms): 15 s on 4 vCPUs (AMD EPYC).", "r²SCAN+U single point, 9 runs (spin-polarised): from 25 s (30 atoms, 48 k-points) to 5.0 min (60 atoms, 72 k-points) on 16 vCPUs, summing to 13 min.", "r²SCAN+U single point, 4 runs (30 atoms, spin-polarised, light settings): from 43 s (18 k-points) to 70 s (32 k-points) on 4 vCPUs (Intel Xeon), summing to 3.9 min.", "r²SCAN+U search for the lowest filling of the orbitals, 2 runs (30 atoms, 2×2×2 k-mesh, spin-polarised, light settings): 47 to 54 s each on 4 vCPUs (Intel Xeon).", "r²SCAN+U relaxation (30 atoms, 48 k-points, spin-polarised, 7 steps): 2.0 min on 16 vCPUs (Intel Xeon).", "r²SCAN+U single point with band energies, 3 runs (30 atoms, spin-polarised): from 31 s (18 k-points, bands at 10 k-points) to 72 s (144 k-points, bands at 15 k-points) on 16 vCPUs (Intel Xeon), summing to 2.9 min.", "r²SCAN+U+SOC single point with band energies (30 atoms, 18 k-points, bands at 10 k-points): 8.0 min on 16 vCPUs (Intel Xeon).", "Together these used 7.2 vCPU-hours."]}}